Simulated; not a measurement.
{"formula": "Ca2FeIrO6", "space_group": "C2/m", "property": "orbital make-up of the electronic states", "method": {"name": "r²SCAN+U (U = 2.5 eV on Fe), with Löwdin's projections of the states", "program": "our DFT code", "known_error": "In our tests on eleven compounds of Cr to Ni, VASP's U, which acts on other orbitals than our DFT code's, gave the d states 1 to 9 points more of the valence edge, in one made the lowest empty state another band's, and moved the d states' centre up by up to 0.4 eV and the anion's p down by up to 0.6 in the five where those were compared, while another choice of orbitals often changes a share by 10 to 60% of itself."}, "notes": ["Our DFT code projects the states on free atoms' orbitals, made orthogonal by Löwdin's method, and our own script averages over energy, so counts and shares are approximate.", "A shell's centre is the mean energy of the middle 80% of its filled states, over all its element's atoms, and its marks are the means around their 10% and 90% points. Its count includes its share of the bonds, so a formally empty shell has one too.", "What a shell has below the lowest energy that is counted, as in the 2s bands of N, O and F, is left out, so its count can be short.", "Energies are from the Fermi level, and states are counted down to −12 eV. A shell may have gaps between its marks, so its centre is a mean and needn't be a level. Weight in a distant band can pull a mark far out, and the centre too.", "The U lowers the filled states of the shell that it acts on and raises the empty ones, so these figures depend on its size.", "Densities of states are of both spins, and are converged to about 5%, except beside narrow peaks and in dips. Those at the Fermi level are averaged over about 0.1 eV, so beside a steep edge they take in its tail.", "The rest of the states lies in shells that aren't named, such as most elements' outer s, or in no orbital, as between the atoms. Most metals' empty p shells aren't projected on, so their neighbours' counts and shares take in part of that weight.", "The empty d shell of Ca is projected on for the shares, and not for the counts.", "The d shell of Ca is wide enough to take in part of the neighbours' states, so its weight at the Fermi level can be too high.", "These states are calculated without spin–orbit coupling, which would split Ir 5d.", "The remaining notes are on the crystal's structure and ground state.", "The magnetic orders were compared without spin–orbit coupling, which is strong on Ir, and can change which is lowest.", "r²SCAN+U can choose the wrong magnetic order, or give one to a crystal that really has none."], "caution": "The crystal's structure or ground state is in some doubt; see the notes after the results.", "structure": {"cell": {"a": 9.413, "b": 5.453, "c": 5.492, "beta": 125.47}, "sites": [["Ca", "4i", 0.2496, 0, 0.7341], ["Fe", "2a", 0, 0, 0], ["Ir", "2d", 0, 0.5, 0.5], ["O", "4i", 0.2539, 0, 0.1597], ["O", "8j", 0.052, 0.2516, 0.3051]], "relaxed_in": "r²SCAN+U (U = 2.5 eV on Fe)", "starting_structure": "a calculated one from the Alexandria database"}, "values": {"filled_shells": {"Fe 3d": {"electrons_per_atom": 5.7, "centre_eV": -6.43, "lower_mark_eV": -8.2, "upper_mark_eV": -2.5}, "Ir 5d": {"electrons_per_atom": 6.3, "centre_eV": -4.7, "lower_mark_eV": -7.4, "upper_mark_eV": -0.5}, "O 2p": {"electrons_per_atom": 5.1, "centre_eV": -3.83, "lower_mark_eV": -6.9, "upper_mark_eV": -1.6}}, "states_at_the_fermi_level_per_eV_per_atom": 0.26, "mean_states_per_eV_per_atom_in_ranges_from_the_fermi_level": {"−1.5 to 0 eV": 0.28, "−0.3 to 0 eV": 0.2, "0 to 0.3 eV": 0.29, "0 to 1.5 eV": 0.13}, "shares_at_the_fermi_level_percent": {"Ir 5d": 52, "O 2p": 36, "Fe 3d": 7, "Ca 3d": 2, "the rest": 3}, "states_at_the_fermi_level_per_eV_per_atom_of_its_element": {"Ca 3d": 0.03, "Fe 3d": 0.17, "Ir 5d": 1.32, "O 2p": 0.16}}, "ground_state": {"method": "r²SCAN+U", "program": "our DFT code", "energy_above_hull_meV_per_atom": 25, "magnetic_order": "ferromagnetic"}, "notes_on_the_results": {"notes": ["Within 1.5 eV of the Fermi level the density of states, per eV and atom and averaged over about 0.1 eV, is highest (0.52) at −0.70 eV. It stays above half of that from −1.13 to −0.43 eV. Unaveraged, it is under 0.002, as in a gap or a very light band, from about +0.68 to +1.43 eV.", "The remaining notes are on the crystal's structure and ground state.", "Another structure of this formula, one from the Materials Project in space group P2_1/c, lies 21 meV per atom below the crystal.", "The electrons with a U may settle in several states, and this is the lowest that a search found in this cell.", "The crystal comes out as a metal with its U, which suits insulators: a U favours moments, and an order of charges or orbitals that would open a gap can be missed."]}, "run_times": {"this_property": ["Our DFT code, r²SCAN+U single point with density of states, 2 runs (10 atoms, 9×9×9 k-mesh, 17×17×17 k-mesh for the density of states, spin-polarised): 61 s to 2.4 min each on 16 vCPUs (AMD EPYC).", "Of these, the runs added for the analysis of the shells (methods run: r²SCAN+U) used 16 vCPU-minutes.", "Of these, the runs added for the analysis of the Fermi level (methods run: r²SCAN+U) used 38 vCPU-minutes.", "A calculation may also rest on runs that weren't added for it."]}}